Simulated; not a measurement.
{"formula": "SrCaTi2O6", "space_group": "Cmcm", "property": "effective masses", "method": {"name": "r²SCAN without spin–orbit coupling or phonons, as the bare bands' conductivity masses, averaged over each edge's carriers at 300 K", "program": "The DFT code and BoltzTraP2 26.3.1", "known_error": "In our tests against HSE06 with spin–orbit coupling, r²SCAN's mean masses were 8% off for the electrons of 12 semiconductors and 13% off for the holes of nine, which were mostly too light."}, "notes": ["A carrier's mass is the harmonic mean over directions.", "The distance to the next band is the least at one k-point, among the states within 0.1 eV of the edge.", "Coordinates of k are in the reciprocal axes of the conventional cell.", "The remaining notes are on the crystal's structure and ground state.", "The gap in r²SCAN is typically 20 to 30% too narrow, by our tests."], "structure": {"cell": {"a": 7.717, "b": 7.737, "c": 7.742}, "sites": [["Sr", "4c", 0, 0.0093, 0.25], ["Ca", "4c", 0, 0.5115, 0.25], ["Ti", "8d", 0.25, 0.25, 0], ["O", "8e", 0.2229, 0, 0], ["O", "8f", 0, 0.2815, 0.0389], ["O", "8g", 0.2105, 0.7424, 0.25]], "relaxed_in": "r²SCAN", "starting_structure": "a calculated one from the Materials Project"}, "values": {"electron_mass_mₑ": 0.78, "electron_masses_by_direction_mₑ": {"along c": 0.56, "along b": 0.6, "along a": 2.4}, "electron_density_of_states_mass_mₑ": 1.9, "effective_density_of_conduction_states_at_300_K_per_cm3": 6.5e+19, "conduction_bottom_at": "Γ", "distance_to_the_next_conduction_band_eV": 0.0, "hole_mass_mₑ": 1.9, "hole_masses_by_direction_mₑ": {"along c": 1.3, "along b": 1.4, "along a": 22}, "hole_density_of_states_mass_mₑ": 3.9, "effective_density_of_valence_states_at_300_K_per_cm3": 1.9e+20, "valence_top_at": "near k = (0.33, 0, 0)", "distance_to_the_next_valence_band_eV": 0.03}, "ground_state": {"method": "r²SCAN", "program": "dft", "energy_above_hull_meV_per_atom": 15, "magnetic_order": "none"}, "run_times": {"this_property": ["r²SCAN single point with band energies, 6 runs (20 atoms, 36 k-points): from 7 s (bands at 50 k-points) to 28 s (bands at 320 k-points) on 16 vCPUs (AMD EPYC), summing to 95 s.", "BoltzTraP2, band interpolation and Boltzmann transport (20 atoms, 11 bands, 802 irreducible k-points): 24 s on 4 vCPUs (Intel Xeon).", "Together these used 27 vCPU-minutes."]}}